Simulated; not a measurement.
{"formula": "MnAu3Zn", "space_group": "P2_1/m", "property": "Bader charges", "method": {"name": "r²SCAN, with Bader's analysis of the density", "program": "our DFT code", "known_error": "In our tests on over 100 crystals, our DFT code's and VASP's mean charges of an element differed by 0.01 e in the median, and by about 0.3 e at most, in perchlorates, where our DFT code's match a calculation with all the electrons."}, "notes": ["Sites are numbered by element in the order of the structure's list, and are given only where an element's atoms differ by 0.05 e or more.", "A Bader charge is not an oxidation state: in a salt it's usually smaller, and in an alloy it also counts how the atoms share the space.", "Our own script averages the atoms' charges, and gives any maximum of the density on a bond between two like atoms of a non-metal or metalloid to those atoms.", "Electrons between the atoms, as in an electride, count as an atom's unless the density has a maximum there.", "The values leave out spin–orbit coupling.", "The remaining notes are on the crystal's structure and ground state.", "r²SCAN can give a metal moments that are too large, or that the real one lacks, and can choose the wrong order."], "caution": "The crystal's structure or ground state is in some doubt; see the notes after the results.", "structure": {"cell": {"a": 4.737, "b": 4.713, "c": 7.703, "beta": 107.96}, "sites": [["Mn", "2e", 0.1229, 0.25, 0.2987], ["Au", "2e", 0.5294, 0.25, 0.113], ["Au", "2e", 0.7244, 0.25, 0.5001], ["Au", "2e", 0.9168, 0.25, 0.889], ["Zn", "2e", 0.3219, 0.25, 0.7038]], "relaxed_in": "r²SCAN", "starting_structure": "a calculated one from the Alexandria database"}, "values": {"mean_charges_e": {"Mn": 1.03, "Au": -0.54, "Zn": 0.6}, "charges_of_unlike_sites_e": {"Au1": -0.44, "Au2": -0.71, "Au3": -0.47}, "mean_basin_volumes_Å3": {"Mn": 10.9, "Au": 19.7, "Zn": 11.7}}, "ground_state": {"method": "r²SCAN", "program": "our DFT code", "energy_above_hull_meV_per_atom": 21, "magnetic_order": "antiferromagnetic"}, "notes_on_the_results": {"notes": ["The remaining notes are on the crystal's structure and ground state.", "Against the structure on which the magnetic orders were first compared, the lowest one's relaxation strains the crystal by up to 1.2% and shifts atoms by up to 0.12 Å."]}, "run_times": {"this_property": ["Our DFT code, r²SCAN single point with Bader charges (10 atoms, 792 k-points, spin-polarised): 2.2 min on 16 vCPUs (AMD EPYC)."]}}